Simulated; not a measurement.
{"formula": "ZrNb3Ru4", "space_group": "Pmmm", "property": "Mössbauer parameters", "of": {"nucleus": "99Ru"}, "method": {"name": "r²SCAN", "program": "dft", "known_error": "In our tests its isomer shifts missed 11 measured ones by 0.06 mm/s on average, of a range of 1.9."}, "notes": ["The parameters are for atoms at rest. Velocities are for the γ ray of 89.4 keV. The coupling is eQVzz, for the excited level's tabulated quadrupole moment Q of +231 mb (Stone, IAEA, INDC(NDS)-0833, 2021). A site's number counts its element's sites in the structure's order.", "The hyperfine field rests on the calculated magnetic order, leaves out its orbital and dipolar parts, which can be as large, and isn't given as a value. In our tests on two oxides, with parallel spins, it was 0.9 and 2.9 times the measured one.", "The isomer shift is against Ru metal, from the density at the nucleus by a straight line that is fitted to the measured shifts of 11 sites. Four of those are complex ions, which we calculated in salts of our own choice. We haven't compared this nucleus's calculated couplings with measured ones.", "The gradients are those of the magnetic state, whose order, uneven filling of the orbitals or slight distortion can give a site a gradient or an asymmetry that the structure's symmetry forbids."], "caution": "The crystal's structure or ground state is in some doubt; see the notes after the results.", "structure": {"cell": {"a": 3.164, "b": 4.527, "c": 9.041}, "sites": [["Zr", "1a", 0, 0, 0], ["Nb", "1c", 0, 0, 0.5], ["Nb", "2r", 0, 0.5, 0.254], ["Ru", "1f", 0.5, 0.5, 0], ["Ru", "1h", 0.5, 0.5, 0.5], ["Ru", "2s", 0.5, 0, 0.2571]], "relaxed_in": "r²SCAN", "starting_structure": "a calculated one from the Alexandria database"}, "values": {"sites": {"Ru1": {"isomer_shift_mm_per_s": 0.0, "quadrupole_coupling_mm_per_s": 0.27, "Vzz_1e21_V_per_m2": 3.49, "asymmetry": 0.04, "Vzz_axis": "along b", "contact_hyperfine_field_T": null}, "Ru2": {"isomer_shift_mm_per_s": 0.02, "quadrupole_coupling_mm_per_s": 0.04, "Vzz_1e21_V_per_m2": 0.47, "asymmetry": 0.0, "Vzz_axis": "along c", "contact_hyperfine_field_T": null}, "Ru3": {"isomer_shift_mm_per_s": 0.02, "quadrupole_coupling_mm_per_s": 0.12, "Vzz_1e21_V_per_m2": 1.55, "asymmetry": 0.78, "Vzz_axis": "along c", "contact_hyperfine_field_T": null}}, "mean_isomer_shift_mm_per_s": 0.01}, "ground_state": {"method": "r²SCAN", "program": "dft", "energy_above_hull_meV_per_atom": 81, "magnetic_order": "ferromagnetic"}, "notes_on_the_results": {"notes": ["At Ru1 the calculation gives a contact hyperfine field of +0.8 T, counted as positive along the crystal's net spin moment.", "At Ru2 the calculation gives a contact hyperfine field of +0.8 T, counted as positive along the crystal's net spin moment.", "At Ru3 the calculation gives a contact hyperfine field of +1.0 T, counted as positive along the crystal's net spin moment.", "By Löwdin's projections, Ru1's d orbitals hold 7.37 electrons, and dxy + dx²−y² − (dxz + dyz)/2 − dz² is −0.08, with z along the axis of Vzz; Ru2's d orbitals hold 7.30 electrons, and dxy + dx²−y² − (dxz + dyz)/2 − dz² is +0.01, with z along the axis of Vzz; Ru3's d orbitals hold 7.34 electrons, and dxy + dx²−y² − (dxz + dyz)/2 − dz² is −0.04, with z along the axis of Vzz. These counts move charge from anions to cations, so they compare only between sites with like neighbours, and to about 0.03 electron. A positive imbalance makes Vzz more positive, but uneven p orbitals, which aren't counted, often outweigh it.", "The remaining notes are on the crystal's structure and ground state.", "DFT often gives a metal weak moments that the real one lacks, so this one's may not be real.", "The ground state leaves out spin–orbit coupling, which is strong on Ru, and can change or remove the moments, and with them the order and any gap."]}, "run_times": {"this_property": ["r²SCAN single point with electric field gradients, 2 runs (8 atoms, spin-polarised): 39 s (1,400 k-points) and 92 s (2,964 k-points) on 16 vCPUs (AMD EPYC).", "r²SCAN single point (8 atoms, 640 k-points, spin-polarised): 35 s on 16 vCPUs (AMD EPYC).", "Together these used 44 vCPU-minutes."]}}